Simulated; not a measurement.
{"formula": "BaCaZn3", "space_group": "Cmcm", "property": "optical response and colour of a metal", "method": {"name": "r²SCAN", "program": "dft", "known_error": "In our tests on 21 metals, its reflectance near 633 nm missed the measured one by 4 percentage points in the median, but by 19 to 28 in copper, TiN and AuAl₂, and in an earlier test by 38 in VN."}, "notes": ["The spectrum is that of independent particles, without local fields or spin–orbit coupling. The free electrons' damping isn't calculated, but taken as 0.1 eV. The transitions between bands are smeared by 0.1 eV, and their lifetimes, which would smooth peaks and dips, are left out.", "A reflectance is a flat surface's at normal incidence, and the colour is that of its mirror reflection in daylight. They and ε are means over polarisations. The film is free-standing and has that mean ε, and the sunlight is AM1.5G. The sphere is far smaller than the wavelength, and a value for a range is a mean over photon energy.", "The lowest plasmon is taken as the first energy at which ε₁ rises through zero with an ε₂ under 2, or under 5 if that zero is sharp. The strongest peak of energy loss can lie far higher. Over 8 eV ε₁ often grazes zero, so the plasmon can be many eV wide, and another zero could have counted. Its energy hasn't been tested against measurement."], "values": {"unscreened_plasma_energy_of_free_electrons_eV": 4.0, "least_unscreened_plasma_energy_over_polarisations_eV": 3.36, "polarisation_of_plasmon_and_onset": "along c", "lowest_plasmon_eV": 9.59, "interband_onset_eV": null, "reflectance_percent": {"450 nm": 61, "550 nm": 71, "633 nm": 75, "650 nm": 75}, "permittivity_at_633_nm": {"ε1": -13, "ε2": 8.2}, "interband_ε2": {"0.5 eV": 85, "0.75 eV": 57, "1 eV": 31, "1.25 eV": 25, "1.5 eV": 18, "2 eV": 7.2, "3 eV": 3.2, "5 eV": 3.6}, "plasmonic_quality_−ε1/ε2_at_633_nm": 1.6, "colour_CIELAB": {"L*": 87, "a*": -1, "b*": 8, "C*": 8}, "sunlight_absorbed_by_an_opaque_piece_percent": 29, "daylight_through_a_10_nm_film_percent": 47, "width_of_hyperbolic_range_eV": 0.0, "absorption_of_a_small_sphere_in_water_um2_per_um3": {"400 to 700 nm": 44, "700 to 1350 nm": 5.1}, "mean_interband_ε2_from_800_to_2500_nm": 40}, "structure": {"cell": {"a": 4.443, "b": 27.736, "c": 4.474}, "sites": [["Ba", "4c", 0, 0.0748, 0.25], ["Ca", "4c", 0, 0.7924, 0.25], ["Zn", "4c", 0, 0.3735, 0.25], ["Zn", "4c", 0, 0.4756, 0.25], ["Zn", "4c", 0, 0.6744, 0.25]], "relaxed_in": "r²SCAN", "starting_structure": "a calculated one from the Alexandria database"}, "ground_state": {"method": "r²SCAN", "program": "dft", "energy_above_hull_meV_per_atom": 64, "magnetic_order": "none"}, "notes_on_the_results": {"notes": ["The free electrons' plasma energy is 4.00 eV (4.2 along a, 3.4 along b and 4.4 along c). The plasmon is given for light polarised along c, where the crystal conducts best. With the transitions between bands, the lowest plasmon lies at 9.59 eV, where that polarisation's ε₁ rises through zero and ε₂, with the free electrons' part, is 0.53.", "Up to 8 eV, the mean ε₂ of the transitions between bands has a local peak of 5.0 at 4.3 eV. For light polarised along c, the ε₂ of the transitions between bands is already over 1 at 0.3 eV, the lowest energy that is looked at, so no onset is given. A clear window, in which it stays under 1 just above the plasmon, is looked for only where the plasmon lies under 5 eV.", "At 633 nm, by axis, ε is −6.7 + 7.2i along a, −15 + 9.7i along b and −18 + 7.7i along c. Depending on the polarisation, it reflects 63% along a, 78% along b and 84% along c, a contrast of 21 points.", "Between 0.5 and 5 eV, a small sphere of it in water absorbs with its most prominent peak at 2.94 eV, where its cross-section for each volume is 102 μm² per μm³ and ε is −3.4 + 2.4i for the polarisation that absorbs most. The sphere's plasmon needs ε₁ near −3.5 and a small ε₂.", "From 3.72 eV to 5.40 eV, ε₁ is negative for one polarisation and positive for another. But to count as hyperbolic it has to be larger in size than ε₂ in both, and no such range is 0.05 eV wide. Within that stretch it comes nearest at 4.12 eV, where ε is 0.86 + 4.1i along a, −0.51 + 4.7i along b and −1.7 + 4.2i along c."]}, "run_times": {"this_property": ["r²SCAN single point with independent-particle optics (10 atoms, 240 k-points, 156 bands, k·p interpolation between the k-points): 3.0 min on 4 vCPUs (AMD EPYC)."]}}